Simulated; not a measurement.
{"formula": "K2SO4", "space_group": "Pnma", "property": "relaxed structure and ground state", "method": {"name": "revPBE+D3", "program": "dft", "in_general": "The crystal is relaxed with density functional theory in a plane-wave PAW code, using revPBE+D3, with spin. That is revPBE, a GGA functional, with the D3(BJ) correction for dispersion forces. DFT starts from a learned potential's guess (PET-MAD or PET-OMat) where that lies near the starting structure, and from the starting structure too where the guess goes far. A few collinear magnetic orders are tried wherever a moment survives, and the relaxation keeps the starting symmetry unless such an order lowers it. All this is at 0 K, for perfectly ordered crystals, without zero-point energy, spin–orbit coupling or a Hubbard U."}, "values": {"volume_Å3_per_atom": 15.94, "density_g_per_cm3": 2.59, "formation_energy_eV_per_atom": -1.922, "band_gap_eV": 5.59, "least_direct_gap_eV": 5.59, "magnetic_order": "none"}, "structure": {"cell": {"a": 7.549, "b": 5.812, "c": 10.173}, "sites": [["K", "4c", 0.0109, 0.25, 0.2013], ["K", "4c", 0.3278, 0.25, 0.911], ["S", "4c", 0.2672, 0.25, 0.5802], ["O", "4c", 0.2008, 0.25, 0.4406], ["O", "4c", 0.465, 0.25, 0.5831], ["O", "8d", 0.198, 0.039, 0.6485]], "relaxed_in": "revPBE+D3", "starting_structure": "a measured one from the Crystallography Open Database", "before_relaxation": {"space_group": "Pnma", "cell": {"a": 7.478, "b": 5.77, "c": 10.071}, "sites": [["K", "4c", 0.0109, 0.25, 0.2045], ["K", "4c", 0.326, 0.25, 0.9106], ["S", "4c", 0.267, 0.25, 0.5801], ["O", "4c", 0.2024, 0.25, 0.4415], ["O", "4c", 0.4632, 0.25, 0.5838], ["O", "8d", 0.1983, 0.0412, 0.6478]]}}, "measured": ["Measured at 296 K: a = 7.478 Å, b = 5.770 Å and c = 10.071 Å (Ojima et al., Acta Crystallographica B, 1995; COD 2101318). The relaxed volume is 2.7% larger. In the measured cell, the relaxed fractional coordinates put every atom within 0.04 Å of its measured place."], "notes_on_the_results": {"notes": ["Relaxed K₂SO₄: space group Pnma, 28 atoms in the primitive cell, 15.94 Å³ per atom, 2.59 g/cm³", "Neighbours: K1 has 9 O at 2.75 to 3.15 Å. K2 has 10 O at 2.74 to 3.19 Å [1 more O at 3.49 Å]. S has 4 O (1 at 1.49, 2 at 1.50 and 1 at 1.51 Å). O1 has 1 S at 1.51 Å and 5 K at 2.75 to 3.19 Å. O2 has 1 S at 1.49 Å and 4 K (1 at 2.74, 1 at 2.91 and 2 at 3.15 Å). O3 has 1 S at 1.50 Å and 5 K at 2.76 to 3.11 Å. The shortest K–S distance is 3.32 Å and K–K 3.80 Å.", "Formation energy: −1.922 eV per atom, from bcc K (space group Im-3m), orthorhombic S₈ (space group Fddd) and O₂ molecules.", "Magnetism: no moments survive from a start with parallel spins.", "Band gap (revPBE+D3): 5.59 eV, direct, at Γ."]}, "run_times": {"this_calculation": ["revPBE+D3 single point, 2 runs (28 atoms): 14 s (90 k-points) and 25 s (24 k-points, spin-polarised) on 4 vCPUs (AMD EPYC).", "revPBE+D3 relaxation (28 atoms, 24 k-points, 7 steps): 53 s on 4 vCPUs (AMD EPYC).", "revPBE+D3 single point with band energies (28 atoms, 24 k-points, bands at 57 k-points): 9 s on 16 vCPUs (AMD EPYC).", "revPBE+D3 single point with band energies (28 atoms, 24 k-points, bands at 14 k-points): 23 s on 4 vCPUs (Intel Xeon).", "s-dftd3, D3 dispersion energies at several volumes (28 atoms): 1 s on 4 vCPUs (AMD EPYC).", "Together these used 10 vCPU-minutes."]}}